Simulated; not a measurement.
{"formula": "PtAg5", "space_group": "P4/mmm", "property": "relaxed structure and formation energy", "method": {"name": "r²SCAN", "program": "dft", "known_error": "On alloys and other crystals with few anions or none in our tests, it missed measured formation enthalpies by 0.05 eV per atom and volumes by 1.5% on average. Its competing phases and elements may have used any of our builds. Put on one zero, their energies agreed within 0.13 meV per atom in nine of ten, but about one magnetic run in fifty ended in another state."}, "notes": ["A learned potential took the relaxation's first steps, and DFT finished it. No distortion of lower symmetry was looked for, except any that an order of spins or orbitals brings, so the crystal may be unstable against one.", "The values with spin–orbit coupling rest on a further run, with no atom moved. All the others leave it out.", "The hull is built from a list of measured and predicted phases of these elements, in the same method. Most of those were relaxed by a learned potential and then loosely by DFT, which in a few left the potential's cell as it was.", "In our tests the cohesive energies of 22 transition metals missed by 0.4 eV per atom on average, and a compound carries its elements' errors in proportion.", "The states at the Fermi level are averaged over about 0.1 eV.", "A label such as Ag1 counts that element's sites, in the structure's order.", "The formation energy is relative to fcc Pt and fcc Ag.", "Our list of phases has no other structure of this formula, so none was compared."], "values": {"formation_energy_eV_per_atom": -0.006, "energy_above_hull_meV_per_atom": 27, "cohesive_energy_eV_per_atom": 3.34, "band_gap_eV": 0.0, "states_at_fermi_level_per_eV_per_atom": 0.3, "unenhanced_sommerfeld_coefficient_mJ_per_K2_per_mol_of_atoms": 0.71, "density_g_per_cm3": 12.07, "volume_Å3_per_atom": 16.85, "magnetic_order": "none", "formation_energy_with_spin_orbit_eV_per_atom": 0.003, "band_gap_with_spin_orbit_eV": 0.0, "states_at_fermi_level_with_spin_orbit_per_eV_per_atom": 0.33, "dimensions_of_bonding": 3, "is_polar": false, "nearest_neighbours_Å": {"Pt–Ag": 2.84, "Ag–Ag": 2.86}, "neighbours": {"Pt": "8 Ag at 2.84 Å and 4 Pt at 2.86 Å [cuboctahedron]", "Ag1": "12 Ag (4 at 2.86 and 8 at 2.91 Å) [cuboctahedron]", "Ag2": "12 Ag (4 at 2.86 and 8 at 2.91 Å) [cuboctahedron]", "Ag3": "4 Pt at 2.84 Å and 8 Ag (4 at 2.86 and 4 at 2.91 Å) [cuboctahedron]"}, "lowest_mixture_of_other_formulas": [{"formula": "PtAg7", "space_group": "Fm-3m", "share_of_atoms": 0.8, "formation_energy_eV_per_atom": -0.026, "structure_is_from": "Alexandria"}, {"formula": "PtAg2", "space_group": "P-3m1", "share_of_atoms": 0.2, "formation_energy_eV_per_atom": -0.057, "structure_is_from": "Alexandria"}], "energy_above_that_mixture_meV_per_atom": 27}, "structure": {"cell": {"a": 2.858, "c": 12.372}, "sites": [["Pt", "1a", 0, 0, 0], ["Ag", "1d", 0.5, 0.5, 0.5], ["Ag", "2g", 0, 0, 0.3304], ["Ag", "2h", 0.5, 0.5, 0.1616]], "relaxed_in": "r²SCAN", "before_relaxation": {"source": "a calculated one from the Alexandria database", "space_group": "P4/mmm", "cell": {"a": 2.887, "c": 12.513}, "sites": [["Pt", "1a", 0, 0, 0], ["Ag", "1d", 0.5, 0.5, 0.5], ["Ag", "2g", 0, 0, 0.3302], ["Ag", "2h", 0.5, 0.5, 0.1613]]}}, "notes_on_the_results": {"notes": ["The relaxed crystal is itself among the listed phases, one from Alexandria.", "No lower state came from starting with parallel or opposed spins."]}, "run_times": {"relaxation_and_ground_state": ["The learned potential PET-MAD, first guess at the structure, which DFT may not use (6 atoms): 11 s on 4 vCPUs (AMD EPYC).", "r²SCAN single point, 10 runs: from 8 s (6 atoms, 98 k-points, spin-polarised) to 33 s (12 atoms, 144 k-points, spin-polarised, light settings) on 4 vCPUs (Intel Xeon), summing to 3.0 min.", "r²SCAN relaxation (6 atoms, 507 k-points, 6 steps): 22 s on 4 vCPUs (Intel Xeon).", "r²SCAN single point with band energies (6 atoms, 484 k-points, bands at 207 k-points): 27 s on 4 vCPUs (Intel Xeon).", "r²SCAN single point with density of states (6 atoms, 200 k-points, 1,600-point k-mesh for the density of states): 22 s on 4 vCPUs (Intel Xeon).", "r²SCAN+SOC single point with density of states (6 atoms, 200 k-points, 1,600-point k-mesh for the density of states): 18 s on 16 vCPUs (Intel Xeon).", "Together these used 22 vCPU-minutes."]}}